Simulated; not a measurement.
{"material": "amorphous Ti₈₈Ta₁₂ oxide", "nominal_atomic_percent": {"O": 67.32, "Ta": 3.92, "Ti": 28.76}, "how_its_cells_were_made": "The learned potential PET-MAD-S 1.6 cooled 6 melts of about 101 atoms (starting temperature 2800 to 3400 K) at 62 to 74 K/ps, with its pressure corrected to DFT's, to 45% of their starting temperature, and then to 300 K in a few ps. VASP, in r²SCAN+rVV10 without spin, then relaxed each glass's atoms and volume at 0 K. Springs kept the hot anions from pairing. So fast a quench leaves more disorder than a real glass has, and the composition may really crystallise or unmix.", "cell": "Number 3 of 6. One cell's values scatter about the glass's.", "atoms_in_the_cell": {"O": 68, "Ta": 4, "Ti": 29}, "structure": {"method": "A learned potential's quench, last relaxed in r²SCAN+rVV10 by our DFT code.", "cubic_cell_side_angstrom": 10.519, "positions_angstrom": {"O": [[5.4, 1.07, 1.11], [6.51, 8.28, 4.85], [0.36, 2.71, 9.44], [1.96, 7.8, 6.61], [6.83, 8.81, 8.12], [6.02, 3.37, 10.05], [8.17, 2.11, 5.91], [5.49, 5.68, 4.32], [10.22, 4.41, 2.59], [3.48, 7.29, 3.31], [4.2, 7.68, 7.71], [3.63, 2.67, 5.73], [8.97, 3.33, 0.43], [7.7, 3.35, 2.59], [10.25, 9.81, 2.12], [2.98, 0.7, 7.03], [2.34, 9.54, 1.3], [7.63, 4.43, 5.31], [8.21, 2.17, 8.48], [0.41, 0.45, 10.28], [3.83, 5.53, 9.0], [7.76, 9.24, 1.72], [0.16, 1.53, 6.79], [8.03, 5.67, 0.89], [6.88, 0.58, 3.91], [1.18, 3.55, 4.69], [0.82, 1.92, 1.9], [3.34, 4.56, 3.29], [0.98, 0.89, 4.62], [7.1, 5.05, 8.36], [5.54, 4.58, 1.73], [6.04, 3.06, 7.14], [9.19, 1.68, 3.73], [8.64, 10.27, 6.79], [5.11, 8.86, 0.45], [3.12, 0.8, 2.87], [3.88, 6.51, 0.81], [0.3, 5.49, 10.06], [9.21, 9.63, 4.31], [1.41, 5.89, 7.9], [8.23, 7.98, 10.18], [1.24, 9.43, 8.1], [1.33, 8.97, 3.88], [8.75, 1.08, 1.25], [9.55, 4.37, 7.41], [9.47, 7.21, 8.08], [0.78, 6.65, 4.18], [3.09, 1.13, 10.48], [8.71, 6.93, 4.09], [7.36, 6.76, 6.6], [2.43, 3.81, 0.19], [5.73, 0.35, 6.36], [5.67, 0.84, 8.76], [1.51, 5.77, 1.79], [6.21, 7.07, 2.34], [3.77, 9.12, 5.42], [9.92, 7.34, 1.79], [3.51, 9.49, 9.18], [4.94, 9.55, 2.97], [0.16, 8.49, 10.09], [4.05, 2.83, 8.57], [2.25, 7.46, 9.72], [2.8, 5.77, 5.35], [5.56, 3.03, 4.28], [1.76, 3.5, 7.34], [8.45, 10.45, 9.55], [4.62, 5.02, 6.74], [6.03, 6.89, 9.77]], "Ta": [[3.02, 9.35, 7.31], [5.57, 9.77, 4.72], [1.38, 0.18, 2.94], [7.57, 7.06, 8.44]], "Ti": [[7.28, 2.78, 4.33], [7.33, 0.01, 7.98], [9.57, 0.81, 5.63], [9.91, 5.65, 1.17], [7.92, 3.62, 7.09], [1.7, 9.63, 10.09], [9.25, 1.73, 9.87], [6.68, 7.92, 0.85], [7.06, 4.13, 0.98], [9.51, 2.7, 2.18], [7.2, 6.41, 4.88], [5.25, 4.35, 8.44], [3.17, 6.14, 7.21], [2.29, 5.69, 0.21], [4.31, 4.31, 4.89], [1.51, 4.99, 3.66], [1.71, 2.31, 5.97], [0.67, 7.58, 8.4], [4.71, 6.04, 2.52], [8.37, 0.04, 2.92], [9.29, 9.43, 0.38], [10.07, 8.03, 3.49], [4.66, 1.78, 7.08], [4.93, 1.83, 10.04], [2.45, 7.66, 4.64], [1.65, 2.21, 0.21], [4.24, 7.65, 9.72], [0.5, 4.28, 8.37], [4.16, 10.35, 1.59]]}}, "density": {"method": "The volume that VASP's r²SCAN+rVV10 gave after the learned potential's quench.", "known_error": "It was 4% from the measured density (root mean square) in 45 oxide glasses and dense films.", "g_per_cm3": 4.57}, "thermal_conductivity": {"method": "Calculated by the harmonic theory of Allen and Feldman, in r²SCAN+rVV10 without spin, by our plane-wave PAW DFT code. That relaxed the cell's atoms again at its volume, to 0.003 eV/Å, and found its force constants by perturbation theory, at 500 eV and Γ. They were interpolated to 4×4×4 wavevectors, with the long-ranged forces of the Born charges. A mode's diffusivity sums its couplings to the others by the heat flux, and we gave that sum's delta function a Gaussian's standard deviation of 1.2 meV, which is four spacings of the lower half of the modes. The modes have Bose–Einstein statistics, and the structure is frozen at every temperature. Anharmonicity, the long free paths of sound waves, any electrons' heat and a film's interfaces are left out.", "known_error": "It usually reads low, and it failed its check on films. For about 55 bulk oxide glasses at room temperature, it gave a median 0.8 of the measured value, and 0.65 to 1.1 for eight in ten. About a quarter of those were measured as diffusivities, which we multiplied by our own heat capacities. For 19 oxide and nitride films the median was 0.8 too, but that range was 0.5 to 1.6, and it predicted the changes between one laboratory's films no better than assuming none. In–Zn and In–Ga–Zn oxides read 0.45 to 0.75, and no oxide of Hf or Zr could be checked. Other temperatures are nearly unchecked, and the cold values can be much lower still, as Si₃N₄'s was at 100 K.", "at_300_k_w_per_m_k": 1.12, "along_x_y_and_z_at_300_k_w_per_m_k": [1.11, 1.16, 1.07], "by_temperature_w_per_m_k": {"100 K": 0.487, "150 K": 0.722, "200 K": 0.898, "250 K": 1.02, "300 K": 1.12, "400 K": 1.23, "500 K": 1.3, "600 K": 1.34}}, "dielectric_response": {"method": "Perturbation theory in r²SCAN+rVV10 by our DFT code, on a shifted 2×2×2 mesh, with the ions' part from the harmonic modes at Γ. One soft mode can dominate that part in a cell.", "known_error": "These weren't themselves checked against measurements. In 356 oxide cells both constants were a median 2% above those of a method in VASP, whose static constant erred by about 25% against measured oxides. That one was 1.6 to 1.8 times too high for five of nine films with much La or Zr, and only 0.4 to 0.6 of the four highest measured constants, those of Nb₂O₅, SrTa₂O₆, LaLuO₃ and a bismuth borate.", "electronic_dielectric_constant": 5.55, "static_dielectric_constant": 32.2, "mean_born_charges_e": {"O": -2.67, "Ta": 6.58, "Ti": 5.36}}, "run_times": ["r²SCAN+rVV10 relaxation, perturbation theory with a field and Allen–Feldman sums in our DFT code (101 atoms): 620 s on 16 vCPUs (AMD EPYC)."]}